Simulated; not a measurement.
{"formula": "MgIn4Ga", "space_group": "C2/m", "property": "electric field gradients and quadrupole couplings", "method": {"name": "r²SCAN", "program": "dft", "known_error": "In our tests on 74 crystals, 83 quadrupole couplings of various elements lay typically 10% from the measured ones, and within 25% four times in five, though small ones can be far off."}, "notes": ["The gradients are for atoms at rest. Vzz is the tensor's principal value of largest size. A coupling is the size of eQVzz/h, for the isotope's tabulated quadrupole moment Q (Stone, IAEA, INDC(NDS)-0833, 2021). A site's number counts its element's sites in the structure's order.", "Spin–orbit coupling is left out, which can move the gradients at and beside In. In our tests it moved some heavy elements' by next to nothing, and Bi's in Bi₂Se₃ by over half.", "At Mg, In1 and In2, a coarser mesh of k-points may change the gradient by up to a quarter, or by 0.04 × 10²¹ V/m² where it is small."], "caution": "Some of these results are doubtful; see the notes after them.", "structure": {"cell": {"a": 5.579, "b": 9.893, "c": 5.456, "beta": 108.98}, "sites": [["Mg", "2a", 0, 0, 0], ["In", "4g", 0, 0.3371, 0], ["In", "4h", 0, 0.1622, 0.5], ["Ga", "2d", 0, 0.5, 0.5]], "relaxed_in": "r²SCAN", "starting_structure": "a calculated one from the Alexandria database"}, "values": {"sites": {"Mg": {"Vzz_1e21_V_per_m2": -0.16, "asymmetry": 0.16, "isotope": "25Mg", "quadrupole_coupling_size_MHz": 0.782, "highest_NQR_line_MHz": 0.233}, "In1": {"Vzz_1e21_V_per_m2": 1.26, "asymmetry": 0.98, "isotope": "115In", "quadrupole_coupling_size_MHz": 23.4, "highest_NQR_line_MHz": 3.58}, "In2": {"Vzz_1e21_V_per_m2": -3.95, "asymmetry": 0.15, "isotope": "115In", "quadrupole_coupling_size_MHz": 73.7, "highest_NQR_line_MHz": 12.3}, "Ga": {"Vzz_1e21_V_per_m2": -2.82, "asymmetry": 0.06, "Vzz_axis": "towards a neighbouring Mg", "isotope": "69Ga", "quadrupole_coupling_size_MHz": 11.6, "highest_NQR_line_MHz": 5.83}}}, "ground_state": {"method": "r²SCAN", "program": "dft", "energy_above_hull_meV_per_atom": 69, "magnetic_order": "none"}, "notes_on_the_results": {"notes": ["By Löwdin's projections, Ga's p orbital along the axis of Vzz holds 0.75 electrons, and the two across it 0.58 each on average. These counts move charge from anions to cations, so they compare only between sites with like neighbours, and to about 0.03 electron. In our tests an imbalance of under 0.2 electron followed the gradient poorly.", "Where the asymmetry is near 1, Vzz's sign and axis say little."]}, "run_times": {"this_property": ["r²SCAN single point with electric field gradients, 2 runs (6 atoms): 15 s (1,584 k-points) and 25 s (2,880 k-points) on 16 vCPUs (AMD EPYC).", "r²SCAN single point (6 atoms, 640 k-points): 25 s on 4 vCPUs (AMD EPYC).", "Together these used 12 vCPU-minutes."]}}